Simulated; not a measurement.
{"formula": "KY(TeO3)2", "space_group": "Pnma", "property": "relaxed structure and ground state", "method": {"name": "BEEF-vdW", "program": "VASP 6.6.1", "in_general": "The crystal is relaxed with density functional theory in VASP, a plane-wave PAW code, using BEEF-vdW, a nonlocal van der Waals functional that was trained on molecules, solids and surfaces, with spin. DFT starts from a learned potential's guess (PET-MAD or PET-OMat) where that lies near the starting structure, and from the starting structure too where the guess goes far. A few collinear magnetic orders are tried wherever a moment survives, and the relaxation keeps the starting symmetry unless such an order lowers it. All this is at 0 K, for perfectly ordered crystals, without zero-point energy, spin–orbit coupling or a Hubbard U. VASP gives the energies, forces and stresses, and our own optimiser moves the atoms and the cell, with the stress corrected for the finite cutoff."}, "structure": {"cell": {"a": 13.92, "b": 6.086, "c": 8.927}, "sites": [["K", "4c", 0.1239, 0.25, -0.0028], ["Y", "4c", 0.4034, 0.25, 0.792], ["Te", "4c", 0.1991, 0.25, 0.5034], ["Te", "4c", 0.4245, 0.25, 0.2173], ["O", "4c", 0.3298, 0.25, 0.5619], ["O", "4c", 0.4735, 0.25, 0.0208], ["O", "8d", 0.0048, 0.5134, 0.7982], ["O", "8d", 0.2056, 0.0099, 0.3699]], "relaxed_in": "BEEF-vdW", "starting_structure": "a measured one from the Crystallography Open Database", "before_relaxation": {"space_group": "Pnma", "cell": {"a": 13.563, "b": 5.991, "c": 8.56}, "sites": [["K", "4c", 0.1296, 0.25, 0.0043], ["Y", "4c", 0.409, 0.25, 0.7878], ["Te", "4c", 0.197, 0.25, 0.5042], ["Te", "4c", 0.4202, 0.25, 0.2213], ["O", "4c", 0.3311, 0.25, 0.5528], ["O", "4c", 0.4783, 0.25, 0.0248], ["O", "8d", 0.0104, 0.5127, 0.8066], ["O", "8d", 0.2007, 0.0116, 0.3676]]}}, "values": {"volume_Å3_per_atom": 18.91, "density_g_per_cm3": 4.21, "formation_energy_eV_per_atom": -1.939, "band_gap_eV": 3.32, "least_direct_gap_eV": 3.32, "magnetic_order": "none"}, "measured": ["Measured at 298 K: a = 13.563 Å, b = 5.991 Å and c = 8.560 Å (Kim et al., Inorganic Chemistry, 2014; COD 4341954). The relaxed volume is 8.7% larger. In the measured cell, the relaxed fractional coordinates put every atom within 0.11 Å of its measured place."], "notes_on_the_results": {"notes": ["Relaxed KY(TeO₃)₂: space group Pnma, 40 atoms in the primitive cell, 18.91 Å³ per atom, 4.21 g/cm³", "Neighbours: K has 8 O at 2.91 to 3.16 Å. Y has 6 O (1 at 2.26, 2 at 2.28 and 3 at 2.30 Å) [YO₆ octahedron, angles 87 to 93°]. Te1 and Te2 have 3 O at 1.88 to 1.89 Å [TeO₃ trigonal pyramid]. O1 and O3 have 1 Te at 1.89 Å, 1 Y at 2.28 to 2.30 Å and 2 K at 2.91 to 3.16 Å. O2 has 1 Te at 1.88 Å and 1 Y at 2.26 Å. O4 has 1 Te at 1.89 Å, 1 Y at 2.30 Å and 1 K at 3.07 Å.", "Formation energy: −1.939 eV per atom, from bcc K (space group Im-3m), hcp Y (space group P6_3/mmc), trigonal Te (space group P3_121) and O₂ molecules.", "Magnetism: no moments survive from a start with parallel spins.", "Band gap (BEEF-vdW): 3.32 eV, direct, at Γ."]}, "run_times": {"this_calculation": ["The learned potential PET-MAD, first guess at the structure, which DFT may not use (40 atoms): 13 s on 4 vCPUs (AMD EPYC).", "VASP, BEEF-vdW single point, 2 runs (40 atoms): 3.0 min (8 k-points, spin-polarised, light settings) and 4.4 min (36 k-points) on 32 vCPUs (Intel Xeon).", "The learned potential PET-OMat, finite-difference Hessian to precondition DFT's relaxation (40 atoms): 11 s on 4 vCPUs (Intel Xeon).", "VASP, BEEF-vdW relaxation (40 atoms, 8 k-points, 7 steps): 36 min on 32 vCPUs (AMD EPYC).", "VASP, BEEF-vdW single point with band energies (40 atoms, 12 k-points, bands at 87 k-points): 15 min on 32 vCPUs (Intel Xeon).", "Together these used 31 vCPU-hours."]}}